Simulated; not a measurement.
{"formula": "CuAlGeSe4", "space_group": "I-4", "property": "surface energy and band edges", "of": {"face": "(1 1 0)", "termination": "half a plane of AlSe2, with Se at 1.87 Å beneath it as cut"}, "method": {"name": "r²SCAN on a slab, with HSE06 for the band edges that are marked so", "program": "dft", "known_error": "In our tests on ten faces, ionisation energies were on average 0.4 eV off in HSE06 and 0.8 in r²SCAN, and up to 1.1 and 1.7 too low (MgO), and seven faces' affinities 0.3 and 0.4 eV off on average, and up to 0.9 and 1.2; the surface energy is untested."}, "notes": ["The band edges given are the crystal's own.", "Broken Ge–Se bonds may be left dangling, and a face that rebonds can have a far lower energy and other band edges.", "The surface stress is rough: in our test on one face of a metal, it went from 0.8 to 1.9 N/m with the mesh and the thickness.", "The cut leaves half of one plane on each side, and a face that ends in a whole plane can have very different values.", "The cut breaks 2.4 Al–Se (2.41 Å), 2.4 Cu–Se (2.43 Å) and 2.4 Ge–Se (2.39 Å) bonds per nm², for the two new faces together.", "The slab is bare and stoichiometric. A learned potential (PET-OMat) chose its cut and starting positions, from which r²SCAN relaxed it, with its middle held. A reconstruction may have been missed.", "The remaining notes are on the crystal's structure and ground state.", "r²SCAN puts Cu's and Ag's filled d levels too high, so such a compound's gap is typically 0.6 to 1.1 eV too narrow, and can close."], "caution": "Some of these results are doubtful; see the notes after them.", "structure": {"cell": {"a": 5.526, "c": 10.735}, "sites": [["Cu", "2a", 0, 0, 0], ["Al", "2c", 0, 0.5, 0.25], ["Ge", "2b", 0, 0, 0.5], ["Se", "8g", 0.2359, 0.2582, 0.6312]], "relaxed_in": "r²SCAN", "starting_structure": "a calculated one from the Materials Project", "slab": {"atoms": 84, "thickness_A": 23.4, "surface_cell": {"a": 7.82, "b": 10.74, "gamma": 90.0}}}, "values": {"surface_energy_J_per_m2": 0.69, "ionisation_energy_eV": 5.9, "electron_affinity_eV": 4.55, "ionisation_energy_hse06_eV": 6.25, "electron_affinity_hse06_eV": 4.19, "work_function_eV": 5.72, "gap_at_face_eV": 0.0, "tensile_surface_stress_averaged_over_directions_N_per_m": 0.3, "outer_atoms_move_out_from_slab_middle_A": {"Se": -0.02, "Al": -0.72}}, "ground_state": {"method": "r²SCAN", "program": "dft", "energy_above_hull_meV_per_atom": 0, "magnetic_order": "none"}, "notes_on_the_results": {"notes": ["The face has states of its own at the Fermi level. Moments or a larger reconstruction could open a gap and lower the energy.", "HSE06 was run on a mesh that is coarse for a slab with no gap, so its band edges are less sure.", "Another cut of this face gives 0.59 J/m², as the mean of its two sides.", "Another cut of this face, which the learned potential puts about as low or lower, wasn't calculated to the end or failed a check."]}, "run_times": {"this_property": ["The learned potential PET-OMat, first guess at the structure, which DFT may not use (7 atoms): 11 s on 4 vCPUs (AMD EPYC).", "The learned potential PET-OMat, screening and relaxations of candidate slabs, 4 runs (at most 128 atoms): from 73 s (1 face) to 7.3 min (14 faces) on 16 vCPUs, summing to 12 min.", "r²SCAN single point, 35 runs: from 17 s (42 atoms, 6 k-points, cell with vacuum) to 7.2 min (84 atoms, 35 k-points, cell with vacuum) on 16 vCPUs (AMD EPYC), summing to 56 min.", "r²SCAN single point, 7 runs: from 12 s (7 atoms, 112 k-points) to 26 s (14 atoms, 56 k-points) on 4 vCPUs (AMD EPYC), summing to 2.1 min.", "r²SCAN relaxation in a fixed cell, 7 runs (cell with vacuum): from 71 s (42 atoms, 6 k-points, 13 steps) to 4.2 min (84 atoms, 20 k-points, 5 steps) on 16 vCPUs (AMD EPYC), summing to 16 min.", "r²SCAN single point with band energies, 2 runs (cell with vacuum): 2.9 min (56 atoms, 18 k-points, bands at 22 k-points) and 4.5 min (84 atoms, 15 k-points, bands at 17 k-points) on 16 vCPUs (AMD EPYC).", "r²SCAN single point with band energies, 2 runs (7 atoms, bands at 1 k-point): 7 s (4×4×4 k-mesh) and 9 s (5×5×5 k-mesh) on 4 vCPUs (AMD EPYC).", "HSE06 single point with band energies (7 atoms, 5×5×5 k-mesh, bands at 4 k-points): 32 s on 16 vCPUs (AMD EPYC).", "HSE06 single point, 3 runs (6 k-points, cell with vacuum): from 2.8 min (42 atoms) to 8.7 min (56 atoms) on 16 vCPUs (AMD EPYC), summing to 19 min.", "Together these used 30 vCPU-hours.", "These runs were for 9 cuts of its faces together."]}}